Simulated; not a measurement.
{"formula": "Y2B3C2", "space_group": "Cmmm", "property": "surface energy and work function", "of": {"face": "(1 1 1)", "termination": "B, with YC at 0.24 Å beneath it as cut"}, "method": {"name": "r²SCAN on a slab", "program": "dft", "known_error": "In our r²SCAN tests, work functions were 0.2 eV too low on average and up to 0.7 (37 faces of 16 crystals), and five elements' mean surface energies within 21% of measurement; compounds' are untested."}, "notes": ["The surface stress is rough: in our test on one face of a metal, it went from 0.8 to 1.9 N/m with the mesh and the thickness.", "The cut breaks 28.8 Y–B (2.71 to 3.11 Å), 14.4 Y–Y (3.39 to 3.64 Å), 11.5 Y–C (2.53 Å) and 2.9 B–B (1.92 Å) bonds per nm², for the two new faces together.", "The slab is bare and stoichiometric. A learned potential (PET-OMat) chose its cut and starting positions, from which r²SCAN relaxed it. A reconstruction may have been missed, and no other thickness was tried."], "structure": {"cell": {"a": 3.395, "b": 13.7, "c": 3.643}, "sites": [["Y", "4i", 0, 0.1361, 0], ["B", "2c", 0.5, 0, 0.5], ["B", "4j", 0, 0.2829, 0.5], ["C", "4j", 0, 0.3953, 0.5]], "relaxed_in": "r²SCAN", "starting_structure": "a measured one from the Crystallography Open Database", "slab": {"atoms": 35, "thickness_A": 12.2, "surface_cell": {"a": 4.98, "b": 7.06, "gamma": 80.6}}}, "values": {"surface_energy_J_per_m2": 1.31, "work_function_eV": 2.87, "tensile_surface_stress_averaged_over_directions_N_per_m": 0.7, "outer_atoms_move_out_from_slab_middle_A": {"B": -0.33}}, "ground_state": {"method": "r²SCAN", "program": "dft", "energy_above_hull_meV_per_atom": 3, "magnetic_order": "none"}, "run_times": {"this_property": ["The learned potential PET-OMat, first guess at the structure, which DFT may not use (7 atoms): 8 s on 4 vCPUs (AMD EPYC).", "The learned potential PET-OMat, screening and relaxations of candidate slabs, 3 runs (at most 112 atoms): from 91 s (1 face) to 5.1 min (14 faces) on 16 vCPUs (AMD EPYC), summing to 8.4 min.", "r²SCAN relaxation in a fixed cell, 3 runs (cell with vacuum): from 29 s (28 atoms, 60 k-points, 6 steps) to 57 s (56 atoms, 36 k-points, 7 steps) on 16 vCPUs (AMD EPYC), summing to 2.1 min.", "r²SCAN single point, 6 runs: from 9 s (7 atoms, 2,400 k-points) to 40 s (56 atoms, 64 k-points, cell with vacuum) on 16 vCPUs (AMD EPYC), summing to 2.2 min.", "Together these used 3.4 vCPU-hours.", "These runs were for 3 cuts of its faces together."]}}